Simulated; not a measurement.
{"formula": "RbClO3", "space_group": "R3m", "property": "the optical frequencies, with the atoms that move in each", "method": {"name": "lattice dynamics at Γ, starting from the crystal as relaxed in BLYP", "program": "our DFT code", "run_in": "BLYP", "as_run": ["Our DFT code calculated the vibrations at Γ by perturbation theory in BLYP, for the relaxed crystal."], "in_general": "The harmonic frequencies at the zone centre of the primitive cell are calculated in the ground state's own method and magnetic order, for a metal or an insulator. They leave out the longitudinal shift, anharmonicity and the rest of the zone, so they can't show that a crystal is stable. Against 15 or more crystals' measurements, r²SCAN's and HSE06's highest frequency was typically 2 or 3% off, more if soft. Our DFT code gives the force constants, or VASP the forces on displaced atoms, from which our own scripts take them. The scripts impose the crystal's symmetry and the acoustic sum rule, and find the modes."}, "notes": ["Our DFT code calculated the vibrations at Γ by perturbation theory in BLYP, for the relaxed crystal."], "structure": {"cell": {"a": 6.092, "c": 10.017}, "sites": [["Rb", "3a", 0, 0, 0], ["Cl", "3a", 0, 0, 0.4992], ["O", "9b", 0.1345, 0.8655, 0.4427]], "relaxed_in": "BLYP", "starting_structure": "a measured one from the Crystallography Open Database"}, "values": {"lowest_optical_vibration_at_Γ_in_cm⁻¹": 56, "highest_vibration_at_Γ_without_the_longitudinal_shift_in_cm⁻¹": 848}, "notes_on_the_results": {"notes": ["Optical vibrations at Γ in cm⁻¹, each with the element that has the largest share of its kinetic energy: 56 (100% O), 73 (49% Rb), 78 (×2, 49% Rb), 109 (×2, 95% O), 435 (×2, 88% O), 554 (72% O), 845 (71% O), 848 (×2, 60% O). In a polar crystal these are the transverse frequencies.", "Each element's frequency in cm⁻¹, if one of its atoms moved in every primitive cell, all in step, with the other atoms held, as a root mean square over sites and directions: Rb 54, Cl 554 and O 466. The root mean square of all the frequencies at Γ, with the three acoustic ones as zero, is 438 cm⁻¹."]}, "run_times": {"this_calculation": ["Our DFT code, BLYP DFPT Γ-point phonons with their ground state (5 atoms, 108 k-points): 9 s on 4 vCPUs (AMD EPYC)."]}}